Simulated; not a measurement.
{"material": "Pnma TiB(001) on Fm-3m ThP(100)", "family": "joints between two conductors", "design": {"substrate": "ThP", "film": "TiB", "fit": 1}, "method": "One abrupt interface between two stoichiometric slabs in vacuum, at 0 K, with the film strained to the substrate. Indices are on the axes of each space group's standard setting. Each crystal was relaxed beforehand in r²SCAN+rVV10 in VASP. The learned potential PET-MAD ranked its faces and endings, and with D3 chose the arrangement, and but for magnetic metals and some other magnets set the film's thinning and inner displacements and each slab's far face, which DFT holds as they are. r²SCAN+rVV10 in our DFT code (PAW, 480 eV, dipole correction) relaxed up to 6 Å on each side of the interface, and the same atoms of each slab alone, for up to three pairs of endings. The values are those of the pair with the highest work of separation less the cost of its two cuts, which is the potential's less what the bare slabs gain in DFT.", "check_against_measurements": {"summary": "The works were compared with published values for 30 pairs. The 6 pairs of solid elements, whose values rest on estimated surface energies, were 0.27 J/m² off (root mean square), but the 24 of a metal on a carbide, nitride or boride, mostly measured as liquid drops and then raised by 28% (the median by which the solid metals' calculated surface energies exceed their liquids' measured surface tensions), were 1.3 J/m² too high on average, and their differences hardly beat predicting none (1.15 against 1.26 J/m²). The work functions of 41 faces, nearly all of elements, were 0.31 eV off, and 0.11 eV too low on average. Works between other compounds, and the distance, are unchecked. About a fifth of the library was added after this comparison: most of its magnets, ordered alloys and semimetals, every crystal of over 24 atoms, and those with Pr, Nd or a noble gas.", "properties": {"work of separation": {"bar": "missed, with an error in a change of 1.18 J/m², against a bar of 0.45 and 1.44 for predicting no change", "least_change_taken_as_resolved": "1.45 J/m²"}, "contact potential": {"bar": "missed, with an error in a change of 0.41 eV, against a bar of 0.30 and 0.82 for predicting no change", "least_change_taken_as_resolved": "0.45 eV"}}}, "warnings": ["Nothing tests how far the two crystals would react in time, or whether this interface could be grown. Other faces, endings or oxygen contents can give very different values."], "substrate": {"formula": "ThP", "space_group": "Fm-3m", "lattice_lengths_A": [5.854, 5.854, 5.854], "face": "(100)", "cells_in_the_ending": 1, "outer_planes_before_relaxing": "ThP, ThP at 2.9 Å", "on_the_relaxed_bare_face": "each element's outermost atom lies at a depth of 0.0 Å for P and 0.2 Å for Th", "bare_work_function_eV": 2.84}, "film": {"formula": "TiB", "space_group": "Pnma", "lattice_lengths_A": [6.101, 3.047, 4.554], "face": "(001)", "cells_in_the_ending": 1, "outer_planes_before_relaxing": "B, TiB at 1.0 Å, TiB at 2.2 Å", "on_the_relaxed_bare_face": "each element's outermost atom lies at a depth of 0.0 Å for B and 0.7 Å for Ti", "note": "The lattice lengths are the unstrained crystal's, and the bare levels the strained film's.", "bare_work_function_eV": 3.88}, "fit": "2 cells of TiB(001) on 2 of ThP(100), with [100] along [001], in 34.3 Å² and 64 atoms; the film is strained by −3.9% and −4.0% in the plane and +1.9% along its normal", "values": {"work_of_separation_J_per_m2": 2.6, "shortest_distance_across_A": 2.04, "contact_potential_eV": 1.04}, "standard_errors": {"work_of_separation_J_per_m2": 0.15, "contact_potential_eV": 0.17, "shortest_distance_across_A": 0.03}, "definitions": {"work_of_separation_J_per_m2": "The energy to part the interface into two relaxed slabs, with the film still strained.", "shortest_distance_across_A": "The shortest distance between an atom of the substrate and one of the film.", "contact_potential_eV": "The film's work function less the substrate's, on the bare faces that join.", "standard_errors": "Rough allowances for tied endings, a field in a slab, charge in r²SCAN's bands or a semimetal's gap on the k-mesh. They aren't statistical, and leave out the method's own error."}, "search": ["the learned potential PET-MAD, with D3's dispersion, relaxed 30 placings of 3 pairs of endings, and has a work of separation of 3.03 J/m² for this one", "ThP ends, before relaxing and in one cell of its face, in ThP, ThP at 2.9 Å", "TiB ends, before relaxing and in one cell of its face, in B, TiB at 1.0 Å, TiB at 2.2 Å"], "other_endings": ["in the same DFT with TiB ending in TiB, TiB at 1.3 Å, TiB at 2.3 Å, which ranks 0.02 J/m² behind: contact potential +0.69 eV and work of separation 2.29 J/m², with a bare work function of 3.53 eV for TiB and B–P nearest across (its joined cell's furthest atom, of B, moved 0.53 Å)", "in the same DFT with TiB ending in TiB, TiB at 1.1 Å, TiB at 2.3 Å, which ranks 0.05 J/m² behind: contact potential +0.71 eV and work of separation 2.36 J/m², with a bare work function of 3.55 eV for TiB and B–P nearest across (its joined cell's furthest atom, of P, moved 0.42 Å)", "another pair of endings ties with the first, in this ranking or in the potential's alone, so its values could have come first"], "bonding": "shortest distance across 2.04 Å (B–P, the film's atom first); contacts within 1.17 times their covalent radii and 0.7 Å of both atoms' shortest: B–P 8.8 per nm² at 2.04–2.19 Å, B–Th 8.8 per nm² at 2.51–2.69 Å, Ti–P 11.7 per nm² at 2.68–2.94 Å, Ti–Th 5.8 per nm² at 3.30 Å", "structure": {"cell_A": [[4.14, 4.14, 0.0], [-4.14, 4.14, 0.0], [0.0, 0.0, 38.4]], "symbols": "Th P Th P Th P Th P Th P Th P Th P Th P Ti Ti B B Ti Ti B B Ti Ti B B Ti Ti B B Ti Ti B B Ti Ti B B Ti Ti B B Ti Ti B B Ti Ti B B Ti Ti B B Ti Ti B B Ti Ti B B", "substrate_atoms": 16, "positions_from_the_learned_potential_A": [[-2.06, 6.21, 7.48], [-4.13, 4.14, 7.28], [-4.14, 4.14, 10.27], [-2.07, 6.21, 10.26], [-2.06, 6.22, 13.18], [-4.14, 4.14, 13.26], [-3.84, 4.43, 16.25], [-1.77, 6.5, 16.61], [-2.06, 2.07, 7.48], [0.01, 4.14, 7.28], [0.0, 4.14, 10.27], [-2.07, 2.07, 10.26], [2.05, 6.19, 13.22], [-0.01, 4.13, 13.02], [-0.05, 4.07, 15.76], [1.9, 6.03, 16.34], [-1.65, 2.48, 31.12], [0.36, 4.48, 30.12], [0.56, 6.76, 29.97], [1.82, 5.94, 29.05], [-2.11, 4.08, 28.91], [-0.06, 6.13, 27.79], [-0.24, 3.88, 27.6], [-1.52, 4.67, 26.72], [-1.71, 2.41, 26.61], [0.37, 4.49, 25.46], [0.55, 6.74, 25.33], [1.84, 5.96, 24.44], [-2.11, 4.08, 24.3], [-0.05, 6.14, 23.15], [-0.23, 3.9, 23.01], [-1.51, 4.68, 22.12], [-1.7, 2.43, 22.02], [0.36, 4.49, 20.81], [0.55, 6.75, 20.72], [1.84, 5.96, 19.92], [-2.12, 4.07, 19.69], [0.08, 6.23, 18.46], [-0.17, 3.95, 18.42], [-1.49, 4.78, 17.7], [-3.72, 4.55, 31.12], [-1.71, 6.55, 30.12], [2.63, 4.69, 29.97], [-0.25, 8.01, 29.05], [-0.04, 2.01, 28.91], [2.01, 4.06, 27.79], [-2.31, 5.95, 27.6], [0.55, 2.6, 26.72], [-3.78, 4.48, 26.61], [-1.7, 6.56, 25.46], [2.62, 4.67, 25.33], [-0.23, 8.03, 24.44], [-0.04, 2.01, 24.3], [2.02, 4.08, 23.15], [-2.3, 5.96, 23.02], [0.55, 2.61, 22.12], [-3.77, 4.49, 22.01], [-1.69, 6.57, 20.84], [2.62, 4.67, 20.72], [-0.23, 8.04, 19.87], [-0.06, 2.0, 19.69], [2.11, 4.21, 18.46], [-2.27, 6.0, 18.61], [0.65, 2.63, 17.7]], "relaxed_positions_A": [[-2.06, 6.21, 7.48], [-4.13, 4.14, 7.28], [-4.14, 4.14, 10.27], [-2.07, 6.21, 10.26], [-2.07, 6.2, 13.17], [-4.15, 4.12, 13.25], [-3.83, 4.44, 16.23], [-1.76, 6.51, 16.62], [-2.06, 2.07, 7.48], [0.01, 4.14, 7.28], [0.0, 4.14, 10.27], [-2.07, 2.07, 10.26], [2.07, 6.21, 13.21], [0.02, 4.15, 13.04], [-0.09, 4.04, 15.8], [1.9, 6.03, 16.25], [-1.65, 2.48, 31.2], [0.36, 4.49, 30.2], [0.56, 6.76, 30.05], [1.82, 5.95, 29.13], [-2.11, 4.09, 28.99], [-0.07, 6.13, 27.87], [-0.24, 3.89, 27.68], [-1.52, 4.67, 26.8], [-1.72, 2.41, 26.69], [0.37, 4.49, 25.53], [0.55, 6.75, 25.4], [1.84, 5.97, 24.51], [-2.12, 4.08, 24.38], [-0.05, 6.15, 23.21], [-0.23, 3.9, 23.09], [-1.52, 4.68, 22.19], [-1.7, 2.43, 22.09], [0.36, 4.48, 20.87], [0.55, 6.75, 20.8], [1.83, 5.96, 19.99], [-2.11, 4.05, 19.72], [0.08, 6.24, 18.55], [-0.15, 3.98, 18.49], [-1.47, 4.83, 17.75], [-3.72, 4.55, 31.2], [-1.71, 6.56, 30.2], [2.63, 4.69, 30.05], [-0.25, 8.02, 29.13], [-0.04, 2.02, 28.99], [2.0, 4.06, 27.87], [-2.31, 5.96, 27.68], [0.55, 2.6, 26.8], [-3.79, 4.48, 26.69], [-1.7, 6.56, 25.53], [2.62, 4.68, 25.4], [-0.23, 8.04, 24.51], [-0.05, 2.01, 24.38], [2.03, 4.08, 23.21], [-2.3, 5.97, 23.09], [0.55, 2.61, 22.19], [-3.77, 4.5, 22.09], [-1.71, 6.56, 20.91], [2.62, 4.68, 20.8], [-0.23, 8.03, 19.96], [-0.07, 2.01, 19.72], [2.11, 4.21, 18.55], [-2.26, 6.01, 18.69], [0.7, 2.66, 17.75]], "largest_force_eV_per_A": 0.019}, "run_times": ["structure search with the learned potential PET-MAD and D3 (64 atoms): 149 s on 16 vCPUs (AMD EPYC).", "r²SCAN+rVV10 relaxation of a slab in our DFT code, 7 runs (16 to 64 atoms): 35 to 273 s each on 16 vCPUs (AMD EPYC).", "r²SCAN+rVV10 single point of a slab in our DFT code, 7 runs (16 to 64 atoms): 14 to 110 s each on 16 vCPUs (AMD EPYC, Intel Xeon)."]}